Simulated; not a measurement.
{"formula": "NiAl", "space_group": "Pm-3m", "property": "relaxed structure and ground state", "method": {"name": "B3LYP", "program": "dft", "in_general": "The crystal is relaxed with density functional theory in a plane-wave PAW code, using B3LYP, a hybrid functional that was fitted to molecules, with a fifth of exact exchange, with spin. DFT starts from a learned potential's guess (PET-MAD or PET-OMat) where that lies near the starting structure, and from the starting structure too where the guess goes far. A few collinear magnetic orders are tried wherever a moment survives, and the relaxation keeps the starting symmetry unless such an order lowers it. All this is at 0 K, for perfectly ordered crystals, without zero-point energy, spin–orbit coupling, a Hubbard U or long-range dispersion forces. Here r²SCAN relaxes each crystal first and searches its magnetic orders. B3LYP then relaxes it again on a coarser k-mesh, and its energy is corrected to the usual mesh by the change that r²SCAN shows between the two. In HSE06, where we tested it, that leaves an error of about 2 meV per atom in an insulator, and up to 20 in a metal. Where both functionals give a crystal no moments and a gap of over 0.15 eV, and r²SCAN shows that the coarser mesh displaces its structure, that is corrected in the same way.", "caveats": ["Elemental Ni's magnetic order and energy are in doubt, since its d orbitals have several states. In our tests in HSE06, a ferromagnet of lower symmetry lay 0.05 eV per atom below the cubic one that was compared."]}, "notes": ["B3LYP began from r²SCAN's result, and ran on a coarser k-mesh. Its energy is corrected to the usual mesh by the change that r²SCAN shows between the two, which in a metal leaves it uncertain by 5 to 20 meV per atom.", "Elemental Ni's magnetic order and energy are in doubt, since its d orbitals have several states. In our tests in HSE06, a ferromagnet of lower symmetry lay 0.05 eV per atom below the cubic one that was compared."], "structure": {"cell": {"a": 2.891}, "sites": [["Ni", "1a", 0, 0, 0], ["Al", "1b", 0.5, 0.5, 0.5]], "relaxed_in": "B3LYP", "starting_structure": "a measured one from the Crystallography Open Database", "before_relaxation": {"space_group": "Pm-3m", "cell": {"a": 2.881}, "sites": [["Ni", "1a", 0, 0, 0], ["Al", "1b", 0.5, 0.5, 0.5]]}}, "values": {"volume_Å3_per_atom": 12.08, "density_g_per_cm3": 5.89, "formation_energy_eV_per_atom": -0.746, "band_gap_eV": 0.0, "magnetic_order": "none"}, "measured": ["Measured at an unlisted temperature: a = 2.881 Å (Wyckoff, Crystal Structures, volume 1, 1963; COD 9008802). The relaxed volume is 1.0% larger."], "notes_on_the_results": {"notes": ["Relaxed NiAl: space group Pm-3m, 2 atoms in the primitive cell, 12.08 Å³ per atom, 5.89 g/cm³", "Neighbours: Ni has 8 Al at 2.50 Å and 6 Ni at 2.89 Å. Al has 8 Ni at 2.50 Å and 6 Al at 2.89 Å.", "Formation energy: −0.746 eV per atom, from ferromagnetic fcc Ni (space group Fm-3m) and fcc Al (space group Fm-3m).", "Magnetism: no moments. No lower state with moments came from a search in r²SCAN, or from a start with high spins in B3LYP.", "r²SCAN had relaxed the crystal to 11.74 Å³ per atom.", "Band gap (B3LYP): none, so it is a metal."]}, "run_times": {"this_calculation": ["r²SCAN single point, 6 runs (2 atoms): from 2 s (8,788 k-points) to 15 s (2,916 k-points, spin-polarised, light settings) on 4 vCPUs, summing to 41 s.", "r²SCAN relaxation, 2 runs (2 atoms, 4 steps): 21 s (3,456 k-points) and 37 s (9,826 k-points) on 4 vCPUs (Intel Xeon).", "B3LYP single point, 3 runs (2 atoms, 2,048 k-points): from 22 s to 2.4 min (spin-polarised) on 16 vCPUs, summing to 3.7 min.", "B3LYP relaxation (2 atoms, 2,048 k-points, 6 steps): 2.4 min on 16 vCPUs (AMD EPYC).", "Together these used 1.7 vCPU-hours."]}}